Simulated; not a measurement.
{"material": "amorphous Sc₀.₆La₀.₄O₁.₅ on GaN", "family": "amorphous insulators on GaN and silicon carbide", "design": {"channel": "GaN", "host": "Sc", "guest": "La", "share": 0.4, "nitrogen": 0}, "what": "one periodic stack of amorphous Sc₀.₆La₀.₄O₁.₅ and GaN(0001), with two interfaces", "formula": "Ga120La17Sc25H18N120O72", "method": "Quenched from the melt with the learned potential PET-MAD, and partly relaxed in r²SCAN with the channel's inner planes held. The barriers use this stack's line-up, HSE06 edges for the channel, and dielectric-dependent PBE0 edges for the vibrating glass. The channel is two mirrored halves, whose backs are capped with hydrogen and face each other across a gap.", "check_against_measurements": {"summary": "Barriers for holes were compared with 18 photoemission values from three groups, mostly of simple oxides on GaN. A change of insulator within one group's values was 0.63 eV off, against 1.03 eV for predicting no change, but among the metal oxides alone it was hardly better than predicting no change. Barriers for electrons failed the same check (1.6 eV off, no better than no change), and oxynitrides, the interface's own dipole and the other properties are unchecked.", "properties": {"barrier for holes": {"bar": "missed, with an error in a change of 0.63 eV, where 0.5 was allowed and predicting no change gives 1.03", "least_change_taken_as_resolved": "0.65 eV"}}, "failed": {"barrier for electrons": "an error in a change of 1.63 eV, against a bar of 0.50 and 1.60 for predicting no change"}}, "known_limit": "Against 12 measured cases on GaN and SiC, ten of this method's conduction edges were within about 0.8 eV, as often high as low. MgO's was about 3 eV too low, and that of an oxide of Al and Ti 1.5 eV too high. So a change in the barrier for electrons between insulators was no better than predicting none.", "caveats": ["By our own rule, a cell is partly crystallised if its cations' strongest Bragg peak is over half a perfect crystal's. Glassy ones have 0.15 to 0.4 of it, and some lie between.", "The hybrid's gaps of these glasses can miss those of real films by about 2 eV either way. Silica's is 9.9 eV against a measured 8.9 (Afanas'ev and Stesmans, 2000), and MgO's barriers on GaN are 2.3 eV for holes and 0.1 for electrons, against a measured 1.2 and 2.8 (Supardan and colleagues, 2019)."], "quench_ps": 13.8, "partly_crystallised": false, "strongest_bragg_peak_of_the_cations": 0.194, "barriers_ev": {"electrons": 1.783, "holes": 0.686}, "r2scan_gap_at_one_k_point_ev": 2.347, "largest_force_left_ev_angstrom": 0.063, "structure_from_learned_potential": {"lattice_angstrom": [[9.567, 5.524, 0.0], [-9.567, 5.524, 0.0], [0.0, 0.0, 47.016]], "sites_fractional": [["Ga", 0.0063, 0.4969, 0.5938], ["Ga", 0.1713, 0.8304, 0.6001], ["Ga", 0.0072, 0.9938, 0.5953], ["Ga", 0.1658, 0.3231, 0.598], ["Ga", 0.3387, 0.6661, 0.5975], ["Ga", 0.3342, 0.1607, 0.5989], ["Ga", 0.5016, 0.4962, 0.5899], ["Ga", 0.6692, 0.829, 0.5964], ["Ga", 0.5037, 0.9977, 0.596], ["Ga", 0.6728, 0.3306, 0.5973], ["Ga", 0.8403, 0.6606, 0.5995], ["Ga", 0.8361, 0.1653, 0.5941], ["N", 0.1743, 0.668, 0.5834], ["N", 0.3359, 0.9969, 0.5839], ["N", 0.1721, 0.1632, 0.5828], ["N", 0.333, 0.4954, 0.5837], ["N", 0.5039, 0.8307, 0.5829], ["N", 0.5025, 0.3286, 0.5844], ["N", 0.6723, 0.6623, 0.5841], ["N", 0.8373, 0.9948, 0.5828], ["N", 0.6674, 0.164, 0.5822], ["N", 0.8362, 0.4964, 0.5827], ["N", 0.0034, 0.8247, 0.5837], ["N", 0.0057, 0.3289, 0.5819], ["Ga", 0.1683, 0.6685, 0.5418], ["Ga", 0.3327, 0.999, 0.5422], ["Ga", 0.1676, 0.1665, 0.5416], ["Ga", 0.3311, 0.4994, 0.5412], ["Ga", 0.5003, 0.8333, 0.5415], ["Ga", 0.5, 0.3301, 0.5413], ["Ga", 0.6696, 0.668, 0.5412], ["Ga", 0.8342, 0.9994, 0.5413], ["Ga", 0.6664, 0.1662, 0.5411], ["Ga", 0.8334, 0.5, 0.5416], ["Ga", 0.0008, 0.8315, 0.5421], ["Ga", 0.001, 0.3326, 0.5409], ["N", 0.0, 0.5, 0.5279], ["N", 0.1667, 0.8333, 0.5279], ["N", 0.0, 0.0, 0.5279], ["N", 0.1667, 0.3333, 0.5279], ["N", 0.3333, 0.6667, 0.5279], ["N", 0.3333, 0.1667, 0.5279], ["N", 0.5, 0.5, 0.5279], ["N", 0.6667, 0.8333, 0.5279], ["N", 0.5, 0.0, 0.5279], ["N", 0.6667, 0.3333, 0.5279], ["N", 0.8333, 0.6667, 0.5279], ["N", 0.8333, 0.1667, 0.5279], ["Ga", 0.0, 0.5, 0.4863], ["Ga", 0.1667, 0.8333, 0.4863], ["Ga", 0.0, 0.0, 0.4863], ["Ga", 0.1667, 0.3333, 0.4863], ["Ga", 0.3333, 0.6667, 0.4863], ["Ga", 0.3333, 0.1667, 0.4863], ["Ga", 0.5, 0.5, 0.4863], ["Ga", 0.6667, 0.8333, 0.4863], ["Ga", 0.5, 0.0, 0.4863], ["Ga", 0.6667, 0.3333, 0.4863], ["Ga", 0.8333, 0.6667, 0.4863], ["Ga", 0.8333, 0.1667, 0.4863], ["N", 0.1667, 0.6667, 0.4727], ["N", 0.3333, 1.0, 0.4727], ["N", 0.1667, 0.1667, 0.4727], ["N", 0.3333, 0.5, 0.4727], ["N", 0.5, 0.8333, 0.4727], ["N", 0.5, 0.3333, 0.4727], ["N", 0.6667, 0.6667, 0.4727], ["N", 0.8333, 1.0, 0.4727], ["N", 0.6667, 0.1667, 0.4727], ["N", 0.8333, 0.5, 0.4727], ["N", 0.0, 0.8333, 0.4727], ["N", 1.0, 0.3333, 0.4727], ["Ga", 0.1667, 0.6667, 0.431], ["Ga", 0.3333, 1.0, 0.431], ["Ga", 0.1667, 0.1667, 0.431], ["Ga", 0.3333, 0.5, 0.431], ["Ga", 0.5, 0.8333, 0.431], ["Ga", 0.5, 0.3333, 0.431], ["Ga", 0.6667, 0.6667, 0.431], ["Ga", 0.8333, 1.0, 0.431], ["Ga", 0.6667, 0.1667, 0.431], ["Ga", 0.8333, 0.5, 0.431], ["Ga", 0.0, 0.8333, 0.431], ["Ga", 1.0, 0.3333, 0.431], ["N", 0.0, 0.5, 0.4174], ["N", 0.1667, 0.8333, 0.4174], ["N", 0.0, 0.0, 0.4174], ["N", 0.1667, 0.3333, 0.4174], ["N", 0.3333, 0.6667, 0.4174], ["N", 0.3333, 0.1667, 0.4174], ["N", 0.5, 0.5, 0.4174], ["N", 0.6667, 0.8333, 0.4174], ["N", 0.5, 0.0, 0.4174], ["N", 0.6667, 0.3333, 0.4174], ["N", 0.8333, 0.6667, 0.4174], ["N", 0.8333, 0.1667, 0.4174], ["Ga", 0.0, 0.5, 0.3758], ["Ga", 0.1667, 0.8333, 0.3758], ["Ga", 0.0, 0.0, 0.3758], ["Ga", 0.1667, 0.3333, 0.3758], ["Ga", 0.3333, 0.6667, 0.3758], ["Ga", 0.3333, 0.1667, 0.3758], ["Ga", 0.5, 0.5, 0.3758], ["Ga", 0.6667, 0.8333, 0.3758], ["Ga", 0.5, 0.0, 0.3758], ["Ga", 0.6667, 0.3333, 0.3758], ["Ga", 0.8333, 0.6667, 0.3758], ["Ga", 0.8333, 0.1667, 0.3758], ["N", 0.1667, 0.6667, 0.3622], ["N", 0.3333, 1.0, 0.3622], ["N", 0.1667, 0.1667, 0.3622], ["N", 0.3333, 0.5, 0.3622], ["N", 0.5, 0.8333, 0.3622], ["N", 0.5, 0.3333, 0.3622], ["N", 0.6667, 0.6667, 0.3622], ["N", 0.8333, 1.0, 0.3622], ["N", 0.6667, 0.1667, 0.3622], ["N", 0.8333, 0.5, 0.3622], ["N", 0.0, 0.8333, 0.3622], ["N", 1.0, 0.3333, 0.3622], ["H", 0.3333, 1.0, 0.3405], ["H", 0.1667, 0.1667, 0.3405], ["H", 0.3333, 0.5, 0.3405], ["H", 0.5, 0.8333, 0.3405], ["H", 0.6667, 0.6667, 0.3405], ["H", 0.6667, 0.1667, 0.3405], ["H", 0.8333, 0.5, 0.3405], ["H", 0.0, 0.8333, 0.3405], ["H", 1.0, 0.3333, 0.3405], ["Ga", 0.9983, 0.4991, 0.9996], ["Ga", 0.1585, 0.8252, 0.0011], ["Ga", 0.0107, 0.0028, 0.9984], ["Ga", 0.1588, 0.3294, 0.9954], ["Ga", 0.3299, 0.6673, 0.9998], ["Ga", 0.3318, 0.1694, 0.9989], ["Ga", 0.4977, 0.4994, 0.0072], ["Ga", 0.6573, 0.8306, 0.0027], ["Ga", 0.4954, 0.0049, 0.0011], ["Ga", 0.6789, 0.3458, 0.0022], ["Ga", 0.8326, 0.6708, 0.998], ["Ga", 0.8312, 0.1597, 0.9985], ["N", 0.1645, 0.663, 0.0145], ["N", 0.326, 0.0003, 0.0134], ["N", 0.1693, 0.1725, 0.0129], ["N", 0.3279, 0.4971, 0.0119], ["N", 0.4927, 0.8363, 0.0148], ["N", 0.501, 0.3329, 0.0136], ["N", 0.6642, 0.6656, 0.0145], ["N", 0.8351, 0.9946, 0.0128], ["N", 0.6674, 0.1694, 0.013], ["N", 0.8406, 0.5115, 0.0147], ["N", 0.9971, 0.8333, 0.0138], ["N", 0.9966, 0.33, 0.0125], ["Ga", 0.166, 0.6661, 0.0555], ["Ga", 0.332, 0.9998, 0.0551], ["Ga", 0.1667, 0.1676, 0.0545], ["Ga", 0.3298, 0.499, 0.0552], ["Ga", 0.4985, 0.8336, 0.0558], ["Ga", 0.4996, 0.3312, 0.0561], ["Ga", 0.6687, 0.6679, 0.0562], ["Ga", 0.835, 0.0002, 0.0547], ["Ga", 0.6676, 0.1666, 0.0551], ["Ga", 0.8357, 0.5028, 0.0556], ["Ga", 0.9994, 0.8336, 0.055], ["Ga", 0.9997, 0.3328, 0.0542], ["N", 0.0, 0.5, 0.0689], ["N", 0.1667, 0.8333, 0.0689], ["N", 0.0, 0.0, 0.0689], ["N", 0.1667, 0.3333, 0.0689], ["N", 0.3333, 0.6667, 0.0689], ["N", 0.3333, 0.1667, 0.0689], ["N", 0.5, 0.5, 0.0689], ["N", 0.6667, 0.8333, 0.0689], ["N", 0.5, 0.0, 0.0689], ["N", 0.6667, 0.3333, 0.0689], ["N", 0.8333, 0.6667, 0.0689], ["N", 0.8333, 0.1667, 0.0689], ["Ga", 0.0, 0.5, 0.1105], ["Ga", 0.1667, 0.8333, 0.1105], ["Ga", 0.0, 0.0, 0.1105], ["Ga", 0.1667, 0.3333, 0.1105], ["Ga", 0.3333, 0.6667, 0.1105], ["Ga", 0.3333, 0.1667, 0.1105], ["Ga", 0.5, 0.5, 0.1105], ["Ga", 0.6667, 0.8333, 0.1105], ["Ga", 0.5, 0.0, 0.1105], ["Ga", 0.6667, 0.3333, 0.1105], ["Ga", 0.8333, 0.6667, 0.1105], ["Ga", 0.8333, 0.1667, 0.1105], ["N", 0.1667, 0.6667, 0.1241], ["N", 0.3333, 1.0, 0.1241], ["N", 0.1667, 0.1667, 0.1241], ["N", 0.3333, 0.5, 0.1241], ["N", 0.5, 0.8333, 0.1241], ["N", 0.5, 0.3333, 0.1241], ["N", 0.6667, 0.6667, 0.1241], ["N", 0.8333, 1.0, 0.1241], ["N", 0.6667, 0.1667, 0.1241], ["N", 0.8333, 0.5, 0.1241], ["N", 0.0, 0.8333, 0.1241], ["N", 1.0, 0.3333, 0.1241], ["Ga", 0.1667, 0.6667, 0.1657], ["Ga", 0.3333, 1.0, 0.1657], ["Ga", 0.1667, 0.1667, 0.1657], ["Ga", 0.3333, 0.5, 0.1657], ["Ga", 0.5, 0.8333, 0.1657], ["Ga", 0.5, 0.3333, 0.1657], ["Ga", 0.6667, 0.6667, 0.1657], ["Ga", 0.8333, 1.0, 0.1657], ["Ga", 0.6667, 0.1667, 0.1657], ["Ga", 0.8333, 0.5, 0.1657], ["Ga", 0.0, 0.8333, 0.1657], ["Ga", 1.0, 0.3333, 0.1657], ["N", 0.0, 0.5, 0.1793], ["N", 0.1667, 0.8333, 0.1793], ["N", 0.0, 0.0, 0.1793], ["N", 0.1667, 0.3333, 0.1793], ["N", 0.3333, 0.6667, 0.1793], ["N", 0.3333, 0.1667, 0.1793], ["N", 0.5, 0.5, 0.1793], ["N", 0.6667, 0.8333, 0.1793], ["N", 0.5, 0.0, 0.1793], ["N", 0.6667, 0.3333, 0.1793], ["N", 0.8333, 0.6667, 0.1793], ["N", 0.8333, 0.1667, 0.1793], ["Ga", 0.0, 0.5, 0.221], ["Ga", 0.1667, 0.8333, 0.221], ["Ga", 0.0, 0.0, 0.221], ["Ga", 0.1667, 0.3333, 0.221], ["Ga", 0.3333, 0.6667, 0.221], ["Ga", 0.3333, 0.1667, 0.221], ["Ga", 0.5, 0.5, 0.221], ["Ga", 0.6667, 0.8333, 0.221], ["Ga", 0.5, 0.0, 0.221], ["Ga", 0.6667, 0.3333, 0.221], ["Ga", 0.8333, 0.6667, 0.221], ["Ga", 0.8333, 0.1667, 0.221], ["N", 0.1667, 0.6667, 0.2346], ["N", 0.3333, 1.0, 0.2346], ["N", 0.1667, 0.1667, 0.2346], ["N", 0.3333, 0.5, 0.2346], ["N", 0.5, 0.8333, 0.2346], ["N", 0.5, 0.3333, 0.2346], ["N", 0.6667, 0.6667, 0.2346], ["N", 0.8333, 1.0, 0.2346], ["N", 0.6667, 0.1667, 0.2346], ["N", 0.8333, 0.5, 0.2346], ["N", 0.0, 0.8333, 0.2346], ["N", 1.0, 0.3333, 0.2346], ["H", 0.3333, 1.0, 0.2563], ["H", 0.1667, 0.1667, 0.2563], ["H", 0.3333, 0.5, 0.2563], ["H", 0.5, 0.8333, 0.2563], ["H", 0.6667, 0.6667, 0.2563], ["H", 0.6667, 0.1667, 0.2563], ["H", 0.8333, 0.5, 0.2563], ["H", 0.0, 0.8333, 0.2563], ["H", 1.0, 0.3333, 0.2563], ["O", 0.5048, 0.1952, 0.8037], ["Sc", 0.4768, 0.847, 0.9432], ["Sc", 0.6589, 0.073, 0.8898], ["O", 0.4749, 0.1399, 0.7448], ["Sc", 0.5604, 0.2513, 0.9436], ["O", 0.1334, 0.5111, 0.9061], ["O", 0.1415, 0.802, 0.9619], ["La", 0.1127, 0.9956, 0.7431], ["O", 0.2114, 0.0096, 0.6899], ["O", 0.9876, 0.775, 0.7255], ["O", 0.4378, 0.3814, 0.8426], ["O", 0.8257, 0.1538, 0.6328], ["La", 0.78, 0.6887, 0.7537], ["O", 0.3193, 0.6727, 0.9607], ["Sc", 0.4176, 0.9937, 0.7843], ["O", 0.9842, 0.0795, 0.9031], ["O", 0.5877, 0.472, 0.789], ["La", 0.327, 0.8442, 0.8655], ["Sc", 0.9324, 0.5641, 0.8592], ["O", 0.0225, 0.4924, 0.6321], ["O", 0.924, 0.1859, 0.818], ["O", 0.5777, 0.401, 0.9159], ["Sc", 0.6832, 0.1699, 0.6596], ["Sc", 0.7618, 0.5751, 0.926], ["O", 0.0569, 0.5014, 0.8437], ["O", 0.6513, 0.4174, 0.73], ["Sc", 0.3481, 0.0004, 0.6624], ["La", 0.4416, 0.2575, 0.8806], ["O", 0.3295, 0.1493, 0.638], ["O", 0.9572, 0.8473, 0.7843], ["O", 0.7578, 0.7397, 0.9025], ["La", 0.8193, 0.9162, 0.9408], ["O", 0.6015, 0.9979, 0.7988], ["O", 0.8669, 0.6454, 0.8254], ["O", 0.8514, 0.222, 0.8775], ["O", 0.3633, 0.6676, 0.6367], ["Sc", 0.4542, 0.2671, 0.715], ["O", 0.6952, 0.7995, 0.7893], ["O", 0.792, 0.3344, 0.7808], ["O", 0.0165, 0.5898, 0.6884], ["O", 0.1863, 0.8428, 0.6393], ["La", 0.9286, 0.3093, 0.9288], ["O", 0.2383, 0.0447, 0.9067], ["O", 0.6481, 0.6817, 0.8408], ["O", 0.9711, 0.9576, 0.8463], ["O", 0.5098, 0.9957, 0.6363], ["O", 0.8022, 0.8871, 0.7348], ["La", 0.3332, 0.2971, 0.7997], ["La", 0.2294, 0.461, 0.8695], ["O", 0.1732, 0.3108, 0.6371], ["La", 0.8574, 0.3755, 0.7269], ["O", 0.7067, 0.3957, 0.9644], ["La", 0.0161, 0.8751, 0.8879], ["Sc", 0.1088, 0.7982, 0.805], ["Sc", 0.8507, 0.0511, 0.7122], ["O", 0.9303, 0.6208, 0.9014], ["O", 0.6016, 0.8874, 0.9093], ["Sc", 0.5114, 0.8375, 0.6585], ["Sc", 0.2098, 0.3516, 0.729], ["O", 0.3491, 0.1781, 0.9586], ["La", 0.8003, 0.0367, 0.7767], ["La", 0.4753, 0.7255, 0.8093], ["O", 0.276, 0.5418, 0.709], ["Sc", 0.1817, 0.161, 0.6627], ["O", 0.3218, 0.8303, 0.8143], ["La", 0.0075, 0.8075, 0.6732], ["La", 0.1853, 0.4965, 0.6639], ["O", 0.6136, 0.8139, 0.965], ["Sc", 0.5247, 0.0133, 0.7197], ["Sc", 0.2767, 0.9716, 0.9428], ["O", 0.7121, 0.9583, 0.8572], ["O", 0.2898, 0.2944, 0.6948], ["Sc", 0.6253, 0.7712, 0.8766], ["O", 0.6715, 0.8287, 0.6358], ["O", 0.2296, 0.9866, 0.7845], ["O", 0.472, 0.0134, 0.9612], ["O", 0.0881, 0.6561, 0.7773], ["O", 0.668, 0.1977, 0.9195], ["O", 0.0289, 0.1595, 0.7401], ["Sc", 0.8379, 0.8098, 0.8201], ["O", 0.7324, 0.1189, 0.7344], ["O", 0.8463, 0.3107, 0.6817], ["Sc", 0.1547, 0.6468, 0.9371], ["O", 0.6905, 0.9925, 0.6807], ["O", 0.0736, 0.4309, 0.7453], ["O", 0.5129, 0.0768, 0.8651], ["O", 0.4082, 0.8685, 0.75], ["Sc", 0.6095, 0.3179, 0.7703], ["Sc", 0.8753, 0.4808, 0.6556], ["O", 0.9782, 0.0532, 0.6827], ["O", 0.0025, 0.4959, 0.9606], ["O", 0.8548, 0.643, 0.6385], ["O", 0.0103, 0.9882, 0.6343], ["O", 0.311, 0.8351, 0.9173], ["O", 0.4189, 0.6906, 0.8614], ["O", 0.338, 0.2982, 0.7501], ["O", 0.8129, 0.6976, 0.96], ["O", 0.2704, 0.3115, 0.896], ["O", 0.286, 0.4816, 0.804], ["La", 0.2011, 0.6853, 0.7299], ["O", 0.3918, 0.8624, 0.6888], ["Sc", 0.8445, 0.0025, 0.6492], ["Sc", 0.6461, 0.5038, 0.8302], ["Sc", 0.171, 0.1847, 0.9302], ["O", 0.104, 0.7852, 0.8531], ["O", 0.8269, 0.1275, 0.9603], ["O", 0.72, 0.4022, 0.8532], ["Sc", 0.9153, 0.0999, 0.8586], ["La", 0.0517, 0.4428, 0.7959], ["O", 0.5234, 0.1534, 0.6883], ["La", 0.7011, 0.2029, 0.8287], ["O", 0.6936, 0.3284, 0.6361], ["O", 0.0481, 0.0119, 0.9592], ["O", 0.143, 0.31, 0.9565]]}, "structure_after_r2scan": {"lattice_angstrom": [[9.567, 5.524, 0.0], [-9.567, 5.524, 0.0], [0.0, 0.0, 47.016]], "sites_fractional": [["Ga", 0.0064, 0.4991, 0.5941], ["Ga", 0.1705, 0.833, 0.6002], ["Ga", 0.0053, 0.9958, 0.5959], ["Ga", 0.165, 0.3254, 0.5978], ["Ga", 0.338, 0.6687, 0.5978], ["Ga", 0.3328, 0.1629, 0.5989], ["Ga", 0.5011, 0.4981, 0.5905], ["Ga", 0.6675, 0.8309, 0.5969], ["Ga", 0.5026, 0.0001, 0.5965], ["Ga", 0.6723, 0.333, 0.5971], ["Ga", 0.8397, 0.6631, 0.5994], ["Ga", 0.8349, 0.1674, 0.5944], ["N", 0.1739, 0.6704, 0.5834], ["N", 0.3352, 0.9992, 0.5839], ["N", 0.1705, 0.1646, 0.5828], ["N", 0.3329, 0.498, 0.5838], ["N", 0.503, 0.8331, 0.5831], ["N", 0.5017, 0.3306, 0.5842], ["N", 0.6715, 0.6646, 0.5842], ["N", 0.8358, 0.9968, 0.583], ["N", 0.6664, 0.1658, 0.5822], ["N", 0.8367, 0.4989, 0.5827], ["N", 0.003, 0.8277, 0.5837], ["N", 0.0045, 0.3307, 0.5819], ["Ga", 0.1683, 0.6689, 0.542], ["Ga", 0.3328, 0.9993, 0.5424], ["Ga", 0.1673, 0.1665, 0.5418], ["Ga", 0.3311, 0.4998, 0.5414], ["Ga", 0.5002, 0.8337, 0.5418], ["Ga", 0.4998, 0.3305, 0.5415], ["Ga", 0.6697, 0.6684, 0.5415], ["Ga", 0.834, 0.9996, 0.5417], ["Ga", 0.6661, 0.1663, 0.5412], ["Ga", 0.8336, 0.5003, 0.5417], ["Ga", 0.001, 0.8321, 0.5423], ["Ga", 0.0008, 0.3329, 0.541], ["N", 0.0, 0.5, 0.5279], ["N", 0.1667, 0.8333, 0.5279], ["N", 0.0, 0.0, 0.5279], ["N", 0.1667, 0.3333, 0.5279], ["N", 0.3333, 0.6667, 0.5279], ["N", 0.3333, 0.1667, 0.5279], ["N", 0.5, 0.5, 0.5279], ["N", 0.6667, 0.8333, 0.5279], ["N", 0.5, 0.0, 0.5279], ["N", 0.6667, 0.3333, 0.5279], ["N", 0.8333, 0.6667, 0.5279], ["N", 0.8333, 0.1667, 0.5279], ["Ga", 0.0, 0.5, 0.4863], ["Ga", 0.1667, 0.8333, 0.4863], ["Ga", 0.0, 0.0, 0.4863], ["Ga", 0.1667, 0.3333, 0.4863], ["Ga", 0.3333, 0.6667, 0.4863], ["Ga", 0.3333, 0.1667, 0.4863], ["Ga", 0.5, 0.5, 0.4863], ["Ga", 0.6667, 0.8333, 0.4863], ["Ga", 0.5, 0.0, 0.4863], ["Ga", 0.6667, 0.3333, 0.4863], ["Ga", 0.8333, 0.6667, 0.4863], ["Ga", 0.8333, 0.1667, 0.4863], ["N", 0.1667, 0.6667, 0.4727], ["N", 0.3333, 1.0, 0.4727], ["N", 0.1667, 0.1667, 0.4727], ["N", 0.3333, 0.5, 0.4727], ["N", 0.5, 0.8333, 0.4727], ["N", 0.5, 0.3333, 0.4727], ["N", 0.6667, 0.6667, 0.4727], ["N", 0.8333, 1.0, 0.4727], ["N", 0.6667, 0.1667, 0.4727], ["N", 0.8333, 0.5, 0.4727], ["N", 0.0, 0.8333, 0.4727], ["N", 1.0, 0.3333, 0.4727], ["Ga", 0.1667, 0.6667, 0.431], ["Ga", 0.3333, 1.0, 0.431], ["Ga", 0.1667, 0.1667, 0.431], ["Ga", 0.3333, 0.5, 0.431], ["Ga", 0.5, 0.8333, 0.431], ["Ga", 0.5, 0.3333, 0.431], ["Ga", 0.6667, 0.6667, 0.431], ["Ga", 0.8333, 1.0, 0.431], ["Ga", 0.6667, 0.1667, 0.431], ["Ga", 0.8333, 0.5, 0.431], ["Ga", 0.0, 0.8333, 0.431], ["Ga", 1.0, 0.3333, 0.431], ["N", 0.0, 0.5, 0.4174], ["N", 0.1667, 0.8333, 0.4174], ["N", 0.0, 0.0, 0.4174], ["N", 0.1667, 0.3333, 0.4174], ["N", 0.3333, 0.6667, 0.4174], ["N", 0.3333, 0.1667, 0.4174], ["N", 0.5, 0.5, 0.4174], ["N", 0.6667, 0.8333, 0.4174], ["N", 0.5, 0.0, 0.4174], ["N", 0.6667, 0.3333, 0.4174], ["N", 0.8333, 0.6667, 0.4174], ["N", 0.8333, 0.1667, 0.4174], ["Ga", 0.0, 0.5, 0.3758], ["Ga", 0.1667, 0.8333, 0.3758], ["Ga", 0.0, 0.0, 0.3758], ["Ga", 0.1667, 0.3333, 0.3758], ["Ga", 0.3333, 0.6667, 0.3758], ["Ga", 0.3333, 0.1667, 0.3758], ["Ga", 0.5, 0.5, 0.3758], ["Ga", 0.6667, 0.8333, 0.3758], ["Ga", 0.5, 0.0, 0.3758], ["Ga", 0.6667, 0.3333, 0.3758], ["Ga", 0.8333, 0.6667, 0.3758], ["Ga", 0.8333, 0.1667, 0.3758], ["N", 0.1667, 0.6667, 0.3622], ["N", 0.3333, 1.0, 0.3622], ["N", 0.1667, 0.1667, 0.3622], ["N", 0.3333, 0.5, 0.3622], ["N", 0.5, 0.8333, 0.3622], ["N", 0.5, 0.3333, 0.3622], ["N", 0.6667, 0.6667, 0.3622], ["N", 0.8333, 1.0, 0.3622], ["N", 0.6667, 0.1667, 0.3622], ["N", 0.8333, 0.5, 0.3622], ["N", 0.0, 0.8333, 0.3622], ["N", 1.0, 0.3333, 0.3622], ["H", 0.3333, 1.0, 0.3405], ["H", 0.1667, 0.1667, 0.3405], ["H", 0.3333, 0.5, 0.3405], ["H", 0.5, 0.8333, 0.3405], ["H", 0.6667, 0.6667, 0.3405], ["H", 0.6667, 0.1667, 0.3405], ["H", 0.8333, 0.5, 0.3405], ["H", 0.0, 0.8333, 0.3405], ["H", 1.0, 0.3333, 0.3405], ["Ga", 0.9971, 0.5006, 0.9992], ["Ga", 0.1577, 0.8271, 0.0012], ["Ga", 0.0098, 0.0039, 0.9979], ["Ga", 0.1585, 0.3313, 0.9956], ["Ga", 0.3285, 0.669, 0.9994], ["Ga", 0.3308, 0.1713, 0.999], ["Ga", 0.4973, 0.5007, 0.0066], ["Ga", 0.6552, 0.8319, 0.0023], ["Ga", 0.4942, 0.0068, 0.0007], ["Ga", 0.6765, 0.3477, 0.0021], ["Ga", 0.8311, 0.6725, 0.9973], ["Ga", 0.8311, 0.1625, 0.9986], ["N", 0.1632, 0.6643, 0.0144], ["N", 0.3252, 0.002, 0.0135], ["N", 0.1678, 0.1733, 0.013], ["N", 0.3279, 0.4995, 0.0119], ["N", 0.4911, 0.8378, 0.0148], ["N", 0.499, 0.3339, 0.0141], ["N", 0.6631, 0.6674, 0.0143], ["N", 0.8339, 0.9958, 0.0126], ["N", 0.6666, 0.1715, 0.0129], ["N", 0.8396, 0.5132, 0.0145], ["N", 0.9958, 0.8346, 0.0137], ["N", 0.9964, 0.3323, 0.0127], ["Ga", 0.1657, 0.6661, 0.0552], ["Ga", 0.3318, 0.0, 0.055], ["Ga", 0.1664, 0.1676, 0.0544], ["Ga", 0.3298, 0.4993, 0.0549], ["Ga", 0.4981, 0.8339, 0.0556], ["Ga", 0.4993, 0.3315, 0.056], ["Ga", 0.6687, 0.6681, 0.0559], ["Ga", 0.8349, 0.0001, 0.0544], ["Ga", 0.6673, 0.1668, 0.0548], ["Ga", 0.8358, 0.5032, 0.0553], ["Ga", 0.999, 0.8337, 0.0547], ["Ga", 0.9997, 0.3333, 0.0541], ["N", 0.0, 0.5, 0.0689], ["N", 0.1667, 0.8333, 0.0689], ["N", 0.0, 0.0, 0.0689], ["N", 0.1667, 0.3333, 0.0689], ["N", 0.3333, 0.6667, 0.0689], ["N", 0.3333, 0.1667, 0.0689], ["N", 0.5, 0.5, 0.0689], ["N", 0.6667, 0.8333, 0.0689], ["N", 0.5, 0.0, 0.0689], ["N", 0.6667, 0.3333, 0.0689], ["N", 0.8333, 0.6667, 0.0689], ["N", 0.8333, 0.1667, 0.0689], ["Ga", 0.0, 0.5, 0.1105], ["Ga", 0.1667, 0.8333, 0.1105], ["Ga", 0.0, 0.0, 0.1105], ["Ga", 0.1667, 0.3333, 0.1105], ["Ga", 0.3333, 0.6667, 0.1105], ["Ga", 0.3333, 0.1667, 0.1105], ["Ga", 0.5, 0.5, 0.1105], ["Ga", 0.6667, 0.8333, 0.1105], ["Ga", 0.5, 0.0, 0.1105], ["Ga", 0.6667, 0.3333, 0.1105], ["Ga", 0.8333, 0.6667, 0.1105], ["Ga", 0.8333, 0.1667, 0.1105], ["N", 0.1667, 0.6667, 0.1241], ["N", 0.3333, 1.0, 0.1241], ["N", 0.1667, 0.1667, 0.1241], ["N", 0.3333, 0.5, 0.1241], ["N", 0.5, 0.8333, 0.1241], ["N", 0.5, 0.3333, 0.1241], ["N", 0.6667, 0.6667, 0.1241], ["N", 0.8333, 1.0, 0.1241], ["N", 0.6667, 0.1667, 0.1241], ["N", 0.8333, 0.5, 0.1241], ["N", 0.0, 0.8333, 0.1241], ["N", 1.0, 0.3333, 0.1241], ["Ga", 0.1667, 0.6667, 0.1657], ["Ga", 0.3333, 1.0, 0.1657], ["Ga", 0.1667, 0.1667, 0.1657], ["Ga", 0.3333, 0.5, 0.1657], ["Ga", 0.5, 0.8333, 0.1657], ["Ga", 0.5, 0.3333, 0.1657], ["Ga", 0.6667, 0.6667, 0.1657], ["Ga", 0.8333, 1.0, 0.1657], ["Ga", 0.6667, 0.1667, 0.1657], ["Ga", 0.8333, 0.5, 0.1657], ["Ga", 0.0, 0.8333, 0.1657], ["Ga", 1.0, 0.3333, 0.1657], ["N", 0.0, 0.5, 0.1793], ["N", 0.1667, 0.8333, 0.1793], ["N", 0.0, 0.0, 0.1793], ["N", 0.1667, 0.3333, 0.1793], ["N", 0.3333, 0.6667, 0.1793], ["N", 0.3333, 0.1667, 0.1793], ["N", 0.5, 0.5, 0.1793], ["N", 0.6667, 0.8333, 0.1793], ["N", 0.5, 0.0, 0.1793], ["N", 0.6667, 0.3333, 0.1793], ["N", 0.8333, 0.6667, 0.1793], ["N", 0.8333, 0.1667, 0.1793], ["Ga", 0.0, 0.5, 0.221], ["Ga", 0.1667, 0.8333, 0.221], ["Ga", 0.0, 0.0, 0.221], ["Ga", 0.1667, 0.3333, 0.221], ["Ga", 0.3333, 0.6667, 0.221], ["Ga", 0.3333, 0.1667, 0.221], ["Ga", 0.5, 0.5, 0.221], ["Ga", 0.6667, 0.8333, 0.221], ["Ga", 0.5, 0.0, 0.221], ["Ga", 0.6667, 0.3333, 0.221], ["Ga", 0.8333, 0.6667, 0.221], ["Ga", 0.8333, 0.1667, 0.221], ["N", 0.1667, 0.6667, 0.2346], ["N", 0.3333, 1.0, 0.2346], ["N", 0.1667, 0.1667, 0.2346], ["N", 0.3333, 0.5, 0.2346], ["N", 0.5, 0.8333, 0.2346], ["N", 0.5, 0.3333, 0.2346], ["N", 0.6667, 0.6667, 0.2346], ["N", 0.8333, 1.0, 0.2346], ["N", 0.6667, 0.1667, 0.2346], ["N", 0.8333, 0.5, 0.2346], ["N", 0.0, 0.8333, 0.2346], ["N", 1.0, 0.3333, 0.2346], ["H", 0.3333, 1.0, 0.2563], ["H", 0.1667, 0.1667, 0.2563], ["H", 0.3333, 0.5, 0.2563], ["H", 0.5, 0.8333, 0.2563], ["H", 0.6667, 0.6667, 0.2563], ["H", 0.6667, 0.1667, 0.2563], ["H", 0.8333, 0.5, 0.2563], ["H", 0.0, 0.8333, 0.2563], ["H", 1.0, 0.3333, 0.2563], ["O", 0.5005, 0.2178, 0.8035], ["Sc", 0.4706, 0.8508, 0.9426], ["Sc", 0.6555, 0.0873, 0.8902], ["O", 0.4702, 0.1568, 0.7447], ["Sc", 0.5579, 0.2608, 0.943], ["O", 0.1293, 0.521, 0.9054], ["O", 0.1399, 0.8083, 0.9623], ["La", 0.0979, 0.0074, 0.7431], ["O", 0.2061, 0.0178, 0.6896], ["O", 0.9707, 0.7866, 0.7242], ["O", 0.4346, 0.403, 0.842], ["O", 0.8209, 0.1575, 0.6329], ["La", 0.7643, 0.706, 0.7525], ["O", 0.3136, 0.6768, 0.9605], ["Sc", 0.4115, 0.0142, 0.7844], ["O", 0.9765, 0.0953, 0.904], ["O", 0.5915, 0.4949, 0.788], ["La", 0.3217, 0.8624, 0.8658], ["Sc", 0.9284, 0.5805, 0.859], ["O", 0.0236, 0.497, 0.6323], ["O", 0.9171, 0.2013, 0.8179], ["O", 0.5746, 0.4092, 0.9154], ["Sc", 0.6785, 0.1769, 0.6599], ["Sc", 0.7569, 0.5876, 0.925], ["O", 0.0486, 0.5151, 0.8427], ["O", 0.645, 0.4335, 0.7292], ["Sc", 0.344, 0.0085, 0.6625], ["La", 0.4382, 0.2744, 0.8792], ["O", 0.3262, 0.156, 0.6378], ["O", 0.9491, 0.8614, 0.7831], ["O", 0.7507, 0.7493, 0.9021], ["La", 0.8158, 0.925, 0.9408], ["O", 0.595, 0.0202, 0.799], ["O", 0.8645, 0.6666, 0.8257], ["O", 0.8466, 0.2382, 0.877], ["O", 0.3606, 0.6737, 0.637], ["Sc", 0.4499, 0.282, 0.715], ["O", 0.6881, 0.8201, 0.7887], ["O", 0.79, 0.3524, 0.7802], ["O", 0.0089, 0.5976, 0.6883], ["O", 0.1841, 0.8491, 0.6392], ["La", 0.9308, 0.3135, 0.9277], ["O", 0.2333, 0.0543, 0.9064], ["O", 0.6444, 0.7019, 0.84], ["O", 0.9642, 0.9728, 0.8462], ["O", 0.506, 0.0009, 0.6365], ["O", 0.7969, 0.9116, 0.7346], ["La", 0.3325, 0.3127, 0.7986], ["La", 0.2265, 0.4766, 0.8681], ["O", 0.1705, 0.3155, 0.6366], ["La", 0.856, 0.3996, 0.7259], ["O", 0.6944, 0.4054, 0.9651], ["La", 0.0086, 0.8875, 0.8872], ["Sc", 0.1038, 0.8163, 0.8048], ["Sc", 0.8494, 0.0755, 0.7118], ["O", 0.9295, 0.6369, 0.9015], ["O", 0.599, 0.9003, 0.9092], ["Sc", 0.5067, 0.8441, 0.6594], ["Sc", 0.208, 0.3689, 0.7289], ["O", 0.3483, 0.1831, 0.959], ["La", 0.7932, 0.0582, 0.7763], ["La", 0.4698, 0.7467, 0.809], ["O", 0.2825, 0.5611, 0.7087], ["Sc", 0.1755, 0.1663, 0.6628], ["O", 0.316, 0.8523, 0.8145], ["La", 0.0018, 0.8129, 0.6733], ["La", 0.1862, 0.4993, 0.6643], ["O", 0.6093, 0.8204, 0.9648], ["Sc", 0.521, 0.0301, 0.7202], ["Sc", 0.2717, 0.9782, 0.9426], ["O", 0.7064, 0.9754, 0.8572], ["O", 0.2795, 0.3069, 0.6941], ["Sc", 0.6201, 0.7869, 0.8762], ["O", 0.666, 0.8333, 0.6361], ["O", 0.2234, 0.0104, 0.785], ["O", 0.4674, 0.0158, 0.9613], ["O", 0.0902, 0.6781, 0.7766], ["O", 0.6745, 0.2086, 0.9214], ["O", 0.0267, 0.1804, 0.74], ["Sc", 0.8322, 0.8283, 0.8191], ["O", 0.7278, 0.1397, 0.7338], ["O", 0.8441, 0.3171, 0.6815], ["Sc", 0.148, 0.653, 0.9368], ["O", 0.6866, 0.002, 0.6806], ["O", 0.0717, 0.4511, 0.7438], ["O", 0.5095, 0.0963, 0.8663], ["O", 0.4048, 0.8863, 0.7505], ["Sc", 0.6082, 0.3366, 0.7699], ["Sc", 0.8747, 0.4866, 0.6552], ["O", 0.9755, 0.0666, 0.683], ["O", 0.9971, 0.4991, 0.9603], ["O", 0.8513, 0.6467, 0.6382], ["O", 0.004, 0.9919, 0.6348], ["O", 0.3052, 0.842, 0.9173], ["O", 0.4144, 0.7086, 0.8612], ["O", 0.3381, 0.3166, 0.749], ["O", 0.811, 0.7061, 0.9598], ["O", 0.2604, 0.3201, 0.8945], ["O", 0.2814, 0.4995, 0.8028], ["La", 0.2027, 0.703, 0.7294], ["O", 0.3891, 0.8747, 0.6892], ["Sc", 0.8384, 0.0073, 0.65], ["Sc", 0.6438, 0.5246, 0.8296], ["Sc", 0.1672, 0.1927, 0.9293], ["O", 0.0991, 0.8012, 0.8532], ["O", 0.8301, 0.1343, 0.9606], ["O", 0.7153, 0.4221, 0.8532], ["Sc", 0.9093, 0.1161, 0.858], ["La", 0.0489, 0.4613, 0.7948], ["O", 0.5184, 0.1652, 0.6879], ["La", 0.6993, 0.2232, 0.8291], ["O", 0.6923, 0.3343, 0.6356], ["O", 0.0472, 0.0165, 0.9587], ["O", 0.1458, 0.3171, 0.9568]]}, "definitions": "The barrier for holes is the channel's valence edge less the insulator's, and that for electrons is the insulator's conduction edge less the channel's. By our own rule, the glass's valence edge passes over one filled level for every 20 anions, which in oxides usually puts it 0.2 to 0.7 eV under the highest, and with nitrogen can put it further. Its conduction edge passes over up to as many empty levels that are spread over fewer than ten atoms.", "run_times": ["r²SCAN and HSE06 on the channel's crystal (4 atoms): 11 s on 16 vCPUs (Intel Xeon).", "melt, quench and vibrations of the glass with PET-MAD, 6 runs (100 atoms): 1,692 to 2,012 s each on 4 vCPUs (AMD EPYC).", "r²SCAN relaxation of the glass in the DFT code, 6 runs (100 atoms): 200 to 399 s each on 16 vCPUs (AMD EPYC, Intel Xeon).", "levels of the glass in the DFT code, once with HSE06 and twice with dielectric-dependent PBE0, 6 runs (100 atoms): 235 to 506 s each on 16 vCPUs (AMD EPYC, Intel Xeon).", "melt and quench of the insulator on the channel with PET-MAD, 10 runs (282 atoms): 1,252 to 2,584 s each on 16 vCPUs (AMD EPYC).", "r²SCAN relaxation of the stack in the DFT code, 10 runs (372 atoms): 445 to 986 s each on 16 vCPUs (Intel Xeon)."]}